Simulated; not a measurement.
{"formula": "Hf3TiO8", "space_group": "I-42m", "property": "point defect", "of": {"defect": "F on O's site", "site": ["O", "8i", 0.208, 0.208, 0.1572]}, "method": {"name": "HSE06 supercell at one k-point, with the atoms held where r²SCAN left them after a search in PBEsol, and corrected for its size", "program": "VASP 6.6.1, with our DFT code for the band gap and the permittivities, and pydefect 0.10.1 for the correction", "known_error": "Twenty donors' levels were 0.13 eV from measured ones on average, but the eight deeper than 0.1 eV were 0.3 off and the worst 1.2."}, "notes": ["Charges from +1 to −1 were calculated, in a supercell of 60 atoms whose images lie 9.5 Å apart. There, at one mean-value k-point, away from Γ, VASP relaxed nine defect structures with PBEsol, and then, with r²SCAN, the best at each charge that the defect held. A relaxation stops, often at its first step in the second functional, once it is predicted to gain under 4 meV more in the first or 8 meV in the second, and that gain is counted. One that runs out of steps may have up to 50 meV left. The size correction (after Kumagai and Oba) uses a static permittivity of 17 to 56 by axis. Of two sites it is on the one that is lowest at a charge of +1, by 0.03 eV in PBEsol. Its other charges were started only there, and on another site its levels may differ.", "Only the nearest neighbours are listed, so longer bonds may be left out.", "In such a compound of Ti, HSE06's gap may be too wide as well as too narrow, and the levels' depths err with it.", "The remaining notes are on the crystal's structure and ground state.", "In a wide-gap oxide of Ti, V, Nb, Ta, Mo or W, the gap in r²SCAN is typically 0 to 15% below the measured edge of absorption, by our tests."], "caution": "Some of these results are doubtful; see the notes after them.", "structure": {"cell": {"a": 5.012, "c": 10.408}, "sites": [["Hf", "2a", 0, 0, 0], ["Hf", "4d", 0, 0.5, 0.25], ["Ti", "2b", 0, 0, 0.5], ["O", "8i", 0.208, 0.208, 0.1572], ["O", "8i", 0.2238, 0.2238, 0.4084]], "relaxed_in": "r²SCAN", "starting_structure": "an ordered model of a disordered alloy, made by putting other elements into a structure from the Materials Project or the Crystallography Open Database and relaxing it with the learned potential PET-OMat"}, "values": {"host_band_gap_eV": 5.16, "stable_charges": null, "transition_levels": [{"charges": "+1/0", "above_valence_band_eV": null, "below_conduction_band_eV": null}]}, "ground_state": {"method": "r²SCAN", "program": "our DFT code", "energy_above_hull_meV_per_atom": 35, "magnetic_order": "none"}, "repeats": [{"of": "the study of a defect in HSE06", "report": ["Where the record gives no value, any figure that this repeat has for it isn't a value either.", "Our DFT code repeated one HSE06 run for each charge that counts, on the structure that was picked from VASP's runs, with its own PAW files. Counting from the valence-band top, it has (+1/0) at 4.21 eV (4.10 eV). VASP's values are in brackets. The gap, the step from the supercell's k-point to the true valence-band top and the permittivity weren't repeated. Our DFT code's orbitals weren't examined, so VASP's runs decide which states count.", "VASP finds no acceptor level, and the states that our DFT code repeated give none.", "The repeat doesn't remove any doubt that the notes give."], "run_times": {"this_calculation": ["Our DFT code, HSE06 single point, 3 runs (60 atoms, 1 k-point): from 35 s to 2.0 min (spin-polarised) on 16 vCPUs (AMD EPYC), summing to 3.1 min.", "pydefect, finite-size charge corrections: 2 s on 4 vCPUs (AMD EPYC).", "Our DFT code, r²SCAN single point with band energies (12 atoms, 147 k-points, bands at 26 k-points): 18 s on 4 vCPUs (AMD EPYC).", "Together these used 51 vCPU-minutes."]}}], "notes_on_the_results": {"notes": ["VASP then ran HSE06 on two of the defect's structures and on the perfect cell, with the atoms held. Those are the states that were stable in r²SCAN or might become so, and the hybrid hasn't tested any other charge. The valence-band top is the perfect cell's highest level, moved by r²SCAN's step from its k-point to the true top, and the gap of 5.2 eV is HSE06's by our DFT code. These values leave out spin–orbit coupling, which hardly changes the ground state's gap.", "The study in r²SCAN has these doubts. An electron traps itself beside it by 0.95 eV, and in the perfect crystal by 0.86 eV, so the defect hardly binds it, and the energy and levels at a charge of 0 aren't counted. The hybrid ran only on its structures, so a level beside a charge of 0 isn't settled here either.", "As the Fermi level rises through the gap, the defect's charge seems to go from +1 to 0. (+1/0) isn't settled, and came out 4.10 eV above the valence-band top and 1.06 eV below the conduction-band bottom. No negative state was found to be stable in the gap (but no starting structure put a second electron into the first one's distortion).", "Counting from the valence-band top, the study from r²SCAN's energies, in the same gap, has (+1/0) at 4.21 eV. That study's energy at a charge of 0 isn't plain r²SCAN's, whose self-interaction tends to spread a carrier. The trapped electron's energy is taken from its orbital, as calculated in the same structure without that carrier. Not all of that study's levels are settled.", "At a charge of +1, it has 3 Hf at 2.13 to 2.40 Å and 3 O at 2.46 to 2.50 Å, where O had 3 Hf at 2.04 to 2.20 Å and 3 O at 2.54 to 2.62 Å. At a charge of 0, with one unpaired electron and 96% of the atoms' spin on one Ti, it has 3 Hf at 2.13 to 2.41 Å and 3 O at 2.47 to 2.51 Å, where O had 3 Hf at 2.04 to 2.20 Å and 3 O at 2.54 to 2.62 Å.", "With self-interaction taken out, the study in r²SCAN traps an electron 0.95 eV from the conduction-band bottom, at a charge of 0. Methods can differ by half an eV or more on such a carrier, even on one structure."]}, "run_times": {"this_property": ["Our DFT code, HSE06 single point with band energies (12 atoms, 75 k-points, bands at 5 k-points): 58 s on 16 vCPUs (AMD EPYC).", "Our DFT code, r²SCAN single point with band energies (12 atoms, 147 k-points, bands at 4 k-points): 11 s on 4 vCPUs (AMD EPYC).", "Our DFT code, r²SCAN DFPT Γ-point phonons, permittivity and Born charges with their ground state (12 atoms, 75 k-points, 75-point k-mesh for the density and further k-points of its own for the field's response): 20 s on 16 vCPUs (AMD EPYC).", "Our DFT code, r²SCAN DFPT Γ-point phonons with their ground state (12 atoms, 288 k-points): 49 s on 16 vCPUs (AMD EPYC).", "pydefect, finite-size charge corrections, 12 runs: 1 to 3 s each on 4 vCPUs, summing to 24 s.", "Its runs, timed or not, include those on the perfect crystal, and the semilocal search for the defect's structures."]}}